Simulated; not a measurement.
{"formula": "Zr3Cr2Mn7", "space_group": "R-3m", "property": "magnetic ground state among collinear orders", "method": {"name": "r²SCAN", "program": "dft", "known_error": "On metals of V to Ni other than oxides and halides in our tests, it told rightly whether a magnet has a net moment or is an antiferromagnet in 82 of 96, made strong magnets' net moments 14% too large on average, and gave moments to 13 of 22 that have no magnetic order. Its competing phases and elements may have used any of our builds. Put on one zero, their energies agreed within 0.13 meV per atom in nine of ten, but about one magnetic run in fifty ended in another state."}, "notes": ["The moments are spins alone, and a site's is that within a sphere whose radius is about 0.4 of its atom's shortest bond.", "A label such as Zr1 counts that element's sites, in the structure's order.", "The polarisation is averaged over about 0.1 eV.", "Moments that are too large can reverse the polarisation's sign, as they do in iron.", "r²SCAN puts the magnetic metals Cr, Fe and Co too low in energy beside many of their compounds, so one that has been made can seem unstable, most of all where that element is among its competing phases.", "In our tests r²SCAN made most magnetic metals' net moments too large, a few by over half. A weak moment can be several times too large, and even a large one may not be real.", "r²SCAN's large moments on Mn made several metals' volumes over 5% too large in our tests."], "caution": "Some of these results are doubtful; see the notes after them.", "structure": {"cell": {"a": 5.276, "c": 24.026}, "sites": [["Zr", "3a", 0, 0, 0], ["Zr", "6c", 0, 0, 0.1428], ["Cr", "6c", 0, 0, 0.3337], ["Mn", "3b", 0, 0, 0.5], ["Mn", "18h", 0.1646, 0.8354, 0.2493]], "relaxed_in": "r²SCAN", "starting_structure": "a calculated one from the Alexandria database"}, "values": {"magnetic_order": "ferrimagnetic", "kind_of_order_is_decided_in_this_method": true, "net_moment_μB_per_formula_unit": 6.67, "magnetisation_T": 0.4, "site_moments_μB": {"Zr1": -0.4, "Zr2": -0.66, "Cr": -2.88, "Mn1": -3.2, "Mn2": 3.15}, "spin_polarisation_at_fermi_level_percent": 7, "list_of_orders": [{"order": "the ground state's order (spins opposed in all of the Mn1–Mn2 pairs at 2.51 Å and all of the Cr–Mn2 pairs at 2.53 Å)", "energy_meV_per_magnetic_atom": 0}, {"order": "spins opposed in 5/6 of the Mn1–Mn2 pairs at 2.51 Å and 5/6 of the Cr–Mn2 pairs at 2.53 Å", "energy_meV_per_magnetic_atom": 57}, {"order": "Cr opposed to Mn (spins opposed in none of the Mn1–Mn2 pairs at 2.51 Å and all of the Cr–Mn2 pairs at 2.53 Å)", "energy_meV_per_magnetic_atom": 76}]}, "ground_state": {"method": "r²SCAN", "program": "dft", "energy_above_hull_meV_per_atom": 101}, "notes_on_the_results": {"notes": ["By their coarse meshes of k-points, the list's energies can be several meV off.", "Spins are opposed in all of the Mn1–Mn2 pairs at 2.51 Å and in all of the Cr–Mn2 pairs at 2.53 Å.", "This is the lowest state found from 52 collinear starts. The list's distances and energies, per Cr or Mn atom, are from rougher runs with fewer k-points, on the structure relaxed from parallel spins. Some spins of a parallel start turned over by themselves, so there is no relaxed parallel state to compare with. The list leaves out further states, from +86 up."]}}